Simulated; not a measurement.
{"series": "On the (10-14) face of a dichloride of the CdCl₂ type, a metal atom takes 2 I in exchange for the surface's halide", "what_changes": "the compound", "about": "These values are gathered from the members' own records, and the series may have further members that aren't given here. A pair of members is compared in the methods that have both. The methods disagree on it if two put it in opposite orders, each by more than any stated margin, and it's otherwise too close to tell if one is within that margin. Signs are counted likewise. A percentage is null where the mean size is within the margin. Agreement between methods doesn't show that they're right.", "quantities": [{"quantity": "the energy to take up the last ligand from its acid, in eV", "methods_and_checks": ["A model of a step in thermal atomic layer etching. Materials and reagents are varied systematically, so this pair needn't be a known or workable etch. Each value is the energy of its equation's right side less the left, so a large positive one is a very unfavourable step. What isn't in square brackets is a gas. Each gas is the one written molecule, though some would condense or form dimers, as those of Al and Ga do strongly. Plane-wave PAW DFT, with no zero-point terms. Learned potentials proposed the structures, r²SCAN+rVV10 converged them, and any other method is a single point on those. RPBE has no dispersion term, so can put a state that dispersion binds, as it does a large adsorbed molecule, far too high. This sort missed our check against the temperatures at which chlorosilanes and TiCl₄ begin to etch fluoride powders, which tests only an order. Over 17 cases, the energy of an atom's whole removal from one flat face in r²SCAN+rVV10 put 28 of 38 like pairs (74%) in the measured order, where the mark was 75% and chance gives 50%. Those cases rest on seven slabs, and no other ligand or sort of surface was tested. With two or more ligands on the atom, one search alone can miss a far lower form. "], "members": [{"member": "CoCl₂", "note": "[Co with 1 I] + HI → [Co with 2 I] + HCl. HSE06-D3(BJ) is less sure here.", "r²SCAN+rVV10": -0.12, "HSE06-D3(BJ)": -0.23, "rev-vdW-DF2": -0.25, "RPBE": -0.05, "ωB97M-V": -0.09}, {"member": "FeCl₂", "note": "[Fe with 1 I] + HI → [Fe with 2 I] + HCl. HSE06-D3(BJ), RPBE and rev-vdW-DF2 are less sure here. Its own record lists a doubt.", "r²SCAN+rVV10": -0.05, "HSE06-D3(BJ)": -0.18, "rev-vdW-DF2": -0.2, "RPBE": -0.07}, {"member": "MgCl₂", "note": "[Mg with 1 I] + HI → [Mg with 2 I] + HCl.", "r²SCAN+rVV10": 0.17, "HSE06-D3(BJ)": -0.02, "rev-vdW-DF2": 0.19, "RPBE": 0.3, "ωB97M-V": 0.11}, {"member": "MnCl₂", "note": "[Mn with 1 I] + HI → [Mn with 2 I] + HCl.", "r²SCAN+rVV10": -0.08, "HSE06-D3(BJ)": -0.24, "rev-vdW-DF2": -0.09, "RPBE": 0.03, "ωB97M-V": -0.11}, {"member": "NiCl₂", "note": "[Ni with 1 I] + HI → [Ni with 2 I] + HCl.", "r²SCAN+rVV10": -0.11, "HSE06-D3(BJ)": -0.25, "rev-vdW-DF2": -0.24, "RPBE": -0.06, "ωB97M-V": -0.07}], "agreement": {"margin": 0.03, "all methods but RPBE": {"on_each_member's_sign": {"agree": 4, "disagree": 0, "too_close_to_tell": 1}, "on_each_pair's_order": {"agree": 6, "disagree": 2, "too_close_to_tell": 2}}, "all methods": {"on_each_member's_sign": {"agree": 3, "disagree": 0, "too_close_to_tell": 2}, "on_each_pair's_order": {"agree": 4, "disagree": 2, "too_close_to_tell": 4}}, "HSE06-D3(BJ) against r²SCAN+rVV10": {"on_each_member's_sign": {"agree": 4, "disagree": 0, "too_close_to_tell": 1}, "on_each_pair's_order": {"agree": 6, "disagree": 0, "too_close_to_tell": 4}, "mean_difference": -0.146, "mean_absolute_difference_as_percent_of_the_mean_size": 137.7, "mean_absolute_difference_in_changes_between_members_as_percent_of_their_mean_size": 29.7}, "rev-vdW-DF2 against r²SCAN+rVV10": {"on_each_member's_sign": {"agree": 5, "disagree": 0}, "on_each_pair's_order": {"agree": 7, "disagree": 0, "too_close_to_tell": 3}, "mean_difference": -0.08, "mean_absolute_difference_as_percent_of_the_mean_size": 83.0, "mean_absolute_difference_in_changes_between_members_as_percent_of_their_mean_size": 71.9}, "ωB97M-V against r²SCAN+rVV10": {"on_each_member's_sign": {"agree": 4, "disagree": 0}, "on_each_pair's_order": {"agree": 3, "disagree": 0, "too_close_to_tell": 3}, "mean_difference": -0.005, "mean_absolute_difference_as_percent_of_the_mean_size": 33.3, "mean_absolute_difference_in_changes_between_members_as_percent_of_their_mean_size": 40.0}, "RPBE against r²SCAN+rVV10": {"on_each_member's_sign": {"agree": 4, "disagree": 0, "too_close_to_tell": 1}, "on_each_pair's_order": {"agree": 5, "disagree": 0, "too_close_to_tell": 5}, "mean_difference": 0.068, "mean_absolute_difference_as_percent_of_the_mean_size": 71.7, "mean_absolute_difference_in_changes_between_members_as_percent_of_their_mean_size": 56.2}}}, {"quantity": "the energy for the atom to leave with its ligands, in eV", "methods_and_checks": ["A model of a step in thermal atomic layer etching. Materials and reagents are varied systematically, so this pair needn't be a known or workable etch. Each value is the energy of its equation's right side less the left, so a large positive one is a very unfavourable step. What isn't in square brackets is a gas. Each gas is the one written molecule, though some would condense or form dimers, as those of Al and Ga do strongly. Plane-wave PAW DFT, with no zero-point terms. Learned potentials proposed the structures, r²SCAN+rVV10 converged them, and any other method is a single point on those. RPBE has no dispersion term, so can put a state that dispersion binds, as it does a large adsorbed molecule, far too high. This sort missed our check against the temperatures at which chlorosilanes and TiCl₄ begin to etch fluoride powders, which tests only an order. Over 17 cases, the energy of an atom's whole removal from one flat face in r²SCAN+rVV10 put 28 of 38 like pairs (74%) in the measured order, where the mark was 75% and chance gives 50%. Those cases rest on seven slabs, and no other ligand or sort of surface was tested. With two or more ligands on the atom, one search alone can miss a far lower form. "], "members": [{"member": "CoCl₂", "note": "[Co with 2 I] → [vacancy] + CoI₂. HSE06-D3(BJ) is less sure here.", "r²SCAN+rVV10": 2.73, "HSE06-D3(BJ)": 3.07, "rev-vdW-DF2": 2.17, "RPBE": 0.58, "ωB97M-V": 2.99}, {"member": "FeCl₂", "note": "[Fe with 2 I] → [vacancy] + FeI₂. HSE06-D3(BJ), RPBE and rev-vdW-DF2 are less sure here. Its own record lists a doubt.", "r²SCAN+rVV10": 2.33, "HSE06-D3(BJ)": 3.61, "rev-vdW-DF2": 1.67, "RPBE": 0.03}, {"member": "MgCl₂", "note": "[Mg with 2 I] → [vacancy] + MgI₂.", "r²SCAN+rVV10": 2.94, "HSE06-D3(BJ)": 3.3, "rev-vdW-DF2": 2.63, "RPBE": 1.3, "ωB97M-V": 3.06}, {"member": "MnCl₂", "note": "[Mn with 2 I] → [vacancy] + MnI₂.", "r²SCAN+rVV10": 2.74, "HSE06-D3(BJ)": 3.14, "rev-vdW-DF2": 2.31, "RPBE": 0.78, "ωB97M-V": 3.03}, {"member": "NiCl₂", "note": "[Ni with 2 I] → [vacancy] + NiI₂.", "r²SCAN+rVV10": 3.19, "HSE06-D3(BJ)": 3.33, "rev-vdW-DF2": 2.71, "RPBE": 0.99, "ωB97M-V": 3.29}], "agreement": {"margin": 0.03, "all methods but RPBE": {"on_each_member's_sign": {"agree": 5, "disagree": 0}, "on_each_pair's_order": {"agree": 3, "disagree": 4, "too_close_to_tell": 3}}, "all methods": {"on_each_member's_sign": {"agree": 4, "disagree": 0, "too_close_to_tell": 1}, "on_each_pair's_order": {"agree": 3, "disagree": 5, "too_close_to_tell": 2}}, "HSE06-D3(BJ) against r²SCAN+rVV10": {"on_each_member's_sign": {"agree": 5, "disagree": 0}, "on_each_pair's_order": {"agree": 4, "disagree": 4, "too_close_to_tell": 2}, "mean_difference": 0.504, "mean_absolute_difference_as_percent_of_the_mean_size": 18.1, "mean_absolute_difference_in_changes_between_members_as_percent_of_their_mean_size": 121.2}, "rev-vdW-DF2 against r²SCAN+rVV10": {"on_each_member's_sign": {"agree": 5, "disagree": 0}, "on_each_pair's_order": {"agree": 9, "disagree": 0, "too_close_to_tell": 1}, "mean_difference": -0.488, "mean_absolute_difference_as_percent_of_the_mean_size": 17.5, "mean_absolute_difference_in_changes_between_members_as_percent_of_their_mean_size": 43.0}, "ωB97M-V against r²SCAN+rVV10": {"on_each_member's_sign": {"agree": 4, "disagree": 0}, "on_each_pair's_order": {"agree": 4, "disagree": 0, "too_close_to_tell": 2}, "mean_difference": 0.193, "mean_absolute_difference_as_percent_of_the_mean_size": 6.6, "mean_absolute_difference_in_changes_between_members_as_percent_of_their_mean_size": 44.9}, "RPBE against r²SCAN+rVV10": {"on_each_member's_sign": {"agree": 4, "disagree": 0, "too_close_to_tell": 1}, "on_each_pair's_order": {"agree": 8, "disagree": 1, "too_close_to_tell": 1}, "mean_difference": -2.05, "mean_absolute_difference_as_percent_of_the_mean_size": 73.6, "mean_absolute_difference_in_changes_between_members_as_percent_of_their_mean_size": 80.8}}}, {"quantity": "the energy of the whole removal from this site, in eV", "methods_and_checks": ["A model of a step in thermal atomic layer etching. Materials and reagents are varied systematically, so this pair needn't be a known or workable etch. Each value is the energy of its equation's right side less the left, so a large positive one is a very unfavourable step. What isn't in square brackets is a gas. Each gas is the one written molecule, though some would condense or form dimers, as those of Al and Ga do strongly. Plane-wave PAW DFT, with no zero-point terms. Learned potentials proposed the structures, r²SCAN+rVV10 converged them, and any other method is a single point on those. RPBE has no dispersion term, so can put a state that dispersion binds, as it does a large adsorbed molecule, far too high. This sort missed our check against the temperatures at which chlorosilanes and TiCl₄ begin to etch fluoride powders, which tests only an order. Over 17 cases, the energy of an atom's whole removal from one flat face in r²SCAN+rVV10 put 28 of 38 like pairs (74%) in the measured order, where the mark was 75% and chance gives 50%. Those cases rest on seven slabs, and no other ligand or sort of surface was tested. With two or more ligands on the atom, one search alone can miss a far lower form. "], "members": [{"member": "CoCl₂", "note": "[surface] + 2 HI → [vacancy] + CoI₂ + 2 HCl. HSE06-D3(BJ) is less sure here.", "r²SCAN+rVV10": 2.46, "HSE06-D3(BJ)": 2.6, "rev-vdW-DF2": 1.71, "RPBE": 0.44, "ωB97M-V": 2.79}, {"member": "FeCl₂", "note": "[surface] + 2 HI → [vacancy] + FeI₂ + 2 HCl. HSE06-D3(BJ), RPBE and rev-vdW-DF2 are less sure here. Its own record lists a doubt.", "r²SCAN+rVV10": 2.21, "HSE06-D3(BJ)": 3.26, "rev-vdW-DF2": 1.33, "RPBE": -0.03}, {"member": "MgCl₂", "note": "[surface] + 2 HI → [vacancy] + MgI₂ + 2 HCl.", "r²SCAN+rVV10": 3.24, "HSE06-D3(BJ)": 3.24, "rev-vdW-DF2": 2.98, "RPBE": 1.85, "ωB97M-V": 3.26}, {"member": "MnCl₂", "note": "[surface] + 2 HI → [vacancy] + MnI₂ + 2 HCl.", "r²SCAN+rVV10": 2.58, "HSE06-D3(BJ)": 2.69, "rev-vdW-DF2": 2.13, "RPBE": 0.84, "ωB97M-V": 2.82}, {"member": "NiCl₂", "note": "[surface] + 2 HI → [vacancy] + NiI₂ + 2 HCl.", "r²SCAN+rVV10": 2.92, "HSE06-D3(BJ)": 2.82, "rev-vdW-DF2": 2.2, "RPBE": 0.83, "ωB97M-V": 3.1}], "agreement": {"margin": 0.03, "all methods but RPBE": {"on_each_member's_sign": {"agree": 5, "disagree": 0}, "on_each_pair's_order": {"agree": 5, "disagree": 3, "too_close_to_tell": 2}}, "all methods": {"on_each_member's_sign": {"agree": 4, "disagree": 0, "too_close_to_tell": 1}, "on_each_pair's_order": {"agree": 4, "disagree": 3, "too_close_to_tell": 3}}, "HSE06-D3(BJ) against r²SCAN+rVV10": {"on_each_member's_sign": {"agree": 5, "disagree": 0}, "on_each_pair's_order": {"agree": 6, "disagree": 3, "too_close_to_tell": 1}, "mean_difference": 0.24, "mean_absolute_difference_as_percent_of_the_mean_size": 10.4, "mean_absolute_difference_in_changes_between_members_as_percent_of_their_mean_size": 96.8}, "rev-vdW-DF2 against r²SCAN+rVV10": {"on_each_member's_sign": {"agree": 5, "disagree": 0}, "on_each_pair's_order": {"agree": 10, "disagree": 0}, "mean_difference": -0.612, "mean_absolute_difference_as_percent_of_the_mean_size": 22.8, "mean_absolute_difference_in_changes_between_members_as_percent_of_their_mean_size": 61.1}, "ωB97M-V against r²SCAN+rVV10": {"on_each_member's_sign": {"agree": 4, "disagree": 0}, "on_each_pair's_order": {"agree": 5, "disagree": 0, "too_close_to_tell": 1}, "mean_difference": 0.192, "mean_absolute_difference_as_percent_of_the_mean_size": 6.9, "mean_absolute_difference_in_changes_between_members_as_percent_of_their_mean_size": 36.9}, "RPBE against r²SCAN+rVV10": {"on_each_member's_sign": {"agree": 4, "disagree": 0, "too_close_to_tell": 1}, "on_each_pair's_order": {"agree": 9, "disagree": 0, "too_close_to_tell": 1}, "mean_difference": -1.9, "mean_absolute_difference_as_percent_of_the_mean_size": 70.7, "mean_absolute_difference_in_changes_between_members_as_percent_of_their_mean_size": 81.3}}}, {"quantity": "the energy of the whole removal from the bulk crystal, in eV", "methods_and_checks": ["A model of a step in thermal atomic layer etching. Materials and reagents are varied systematically, so this pair needn't be a known or workable etch. Each value is the energy of its equation's right side less the left, so a large positive one is a very unfavourable step. What isn't in square brackets is a gas. Each gas is the one written molecule, though some would condense or form dimers, as those of Al and Ga do strongly. Plane-wave PAW DFT, with no zero-point terms. Learned potentials proposed the structures, r²SCAN+rVV10 converged them, and any other method is a single point on those. RPBE has no dispersion term, so can put a state that dispersion binds, as it does a large adsorbed molecule, far too high. This sort missed our check against the temperatures at which chlorosilanes and TiCl₄ begin to etch fluoride powders, which tests only an order. Over 17 cases, the energy of an atom's whole removal from one flat face in r²SCAN+rVV10 put 28 of 38 like pairs (74%) in the measured order, where the mark was 75% and chance gives 50%. Those cases rest on seven slabs, and no other ligand or sort of surface was tested. With two or more ligands on the atom, one search alone can miss a far lower form. "], "members": [{"member": "CoCl₂", "note": "[Co's share of the crystal] + 2 HI → CoI₂ + 2 HCl.", "r²SCAN+rVV10": 1.91, "HSE06-D3(BJ)": 1.93, "rev-vdW-DF2": 1.48, "RPBE": 0.33, "ωB97M-V": 2.06}, {"member": "FeCl₂", "note": "[Fe's share of the crystal] + 2 HI → FeI₂ + 2 HCl. Its own record lists a doubt.", "r²SCAN+rVV10": 1.96, "HSE06-D3(BJ)": 1.97, "rev-vdW-DF2": 1.69, "RPBE": 0.46}, {"member": "MgCl₂", "note": "[Mg's share of the crystal] + 2 HI → MgI₂ + 2 HCl.", "r²SCAN+rVV10": 2.56, "HSE06-D3(BJ)": 2.55, "rev-vdW-DF2": 2.33, "RPBE": 1.39, "ωB97M-V": 2.57}, {"member": "MnCl₂", "note": "[Mn's share of the crystal] + 2 HI → MnI₂ + 2 HCl.", "r²SCAN+rVV10": 2.06, "HSE06-D3(BJ)": 2.09, "rev-vdW-DF2": 1.72, "RPBE": 0.63, "ωB97M-V": 2.2}, {"member": "NiCl₂", "note": "[Ni's share of the crystal] + 2 HI → NiI₂ + 2 HCl.", "r²SCAN+rVV10": 2.11, "HSE06-D3(BJ)": 2.08, "rev-vdW-DF2": 1.49, "RPBE": 0.32, "ωB97M-V": 2.25}], "agreement": {"margin": 0.03, "all methods but RPBE": {"on_each_member's_sign": {"agree": 5, "disagree": 0}, "on_each_pair's_order": {"agree": 6, "disagree": 2, "too_close_to_tell": 2}}, "all methods": {"on_each_member's_sign": {"agree": 5, "disagree": 0}, "on_each_pair's_order": {"agree": 6, "disagree": 2, "too_close_to_tell": 2}}, "HSE06-D3(BJ) against r²SCAN+rVV10": {"on_each_member's_sign": {"agree": 5, "disagree": 0}, "on_each_pair's_order": {"agree": 9, "disagree": 0, "too_close_to_tell": 1}, "mean_difference": 0.004, "mean_absolute_difference_as_percent_of_the_mean_size": 0.9, "mean_absolute_difference_in_changes_between_members_as_percent_of_their_mean_size": 10.3}, "rev-vdW-DF2 against r²SCAN+rVV10": {"on_each_member's_sign": {"agree": 5, "disagree": 0}, "on_each_pair's_order": {"agree": 6, "disagree": 2, "too_close_to_tell": 2}, "mean_difference": -0.378, "mean_absolute_difference_as_percent_of_the_mean_size": 17.8, "mean_absolute_difference_in_changes_between_members_as_percent_of_their_mean_size": 64.8}, "ωB97M-V against r²SCAN+rVV10": {"on_each_member's_sign": {"agree": 4, "disagree": 0}, "on_each_pair's_order": {"agree": 6, "disagree": 0}, "mean_difference": 0.11, "mean_absolute_difference_as_percent_of_the_mean_size": 5.1, "mean_absolute_difference_in_changes_between_members_as_percent_of_their_mean_size": 21.0}, "RPBE against r²SCAN+rVV10": {"on_each_member's_sign": {"agree": 5, "disagree": 0}, "on_each_pair's_order": {"agree": 7, "disagree": 2, "too_close_to_tell": 1}, "mean_difference": -1.49, "mean_absolute_difference_as_percent_of_the_mean_size": 70.5, "mean_absolute_difference_in_changes_between_members_as_percent_of_their_mean_size": 95.9}}}]}